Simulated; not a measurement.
{"formula": "LiAcSiO4", "space_group": "Pnma", "property": "relaxed structure and formation energy", "method": {"name": "r²SCAN", "program": "dft", "known_error": "On oxides and halides in our tests, it missed measured formation enthalpies by 0.07 eV per atom and volumes by 1% on average."}, "notes": ["A learned potential took the relaxation's first steps, and DFT finished it. No distortion of lower symmetry was looked for, except any that an order of spins or orbitals brings, so the crystal may be unstable against one.", "The values with spin–orbit coupling rest on a further run, with no atom moved. All the others leave it out.", "The hull is built from a list of measured and predicted phases of these elements, in the same method. Most of those were relaxed by a learned potential and then loosely by DFT, which in a few left the potential's cell as it was.", "A label such as O1 counts that element's sites, in the structure's order.", "The formation energy is relative to bcc Li, fcc Ac, diamond Si and O₂ molecules.", "Actinium has no stable isotope, so this crystal is radioactive.", "The gap in r²SCAN is typically 20 to 30% too narrow, by our tests."], "values": {"formation_energy_eV_per_atom": -3.216, "energy_above_hull_meV_per_atom": 27, "cohesive_energy_eV_per_atom": 6.24, "band_gap_eV": 5.59, "gap_is_direct": false, "least_direct_gap_eV": 5.64, "density_g_per_cm3": 5.9, "volume_Å3_per_atom": 13.1, "magnetic_order": "none", "formation_energy_with_spin_orbit_eV_per_atom": -3.214, "band_gap_with_spin_orbit_eV": 5.57, "least_direct_gap_with_spin_orbit_eV": 5.62, "dimensions_of_bonding": 3, "is_polar": false, "nearest_neighbours_Å": {"Si–O": 1.62, "Li–O": 1.96, "Ac–O": 2.51}, "neighbours": {"Li": "6 O (2 at 1.96, 2 at 2.20 and 2 at 2.48 Å, the nearest two 180° apart) [LiO₆ octahedron, uneven bonds, angles 75 to 105°]", "Ac": "8 O at 2.51 to 2.94 Å [2 more O at 3.60 Å]", "Si": "4 O (1 at 1.62 and 3 at 1.64 Å) [SiO₄ tetrahedron, angles 105 to 112°]", "O1": "1 Si at 1.64 Å, 2 Li at 2.20 Å and 2 Ac at 2.57 and 2.94 Å", "O2": "1 Si at 1.62 Å, 2 Li at 2.48 Å and 2 Ac at 2.62 and 2.76 Å", "O3": "1 Si at 1.64 Å, 1 Li at 1.96 Å and 2 Ac at 2.51 and 2.68 Å"}, "shortest_distances_of_other_pairs_Å": {"Li–Si": 2.54, "Ac–Si": 3.26, "Li–Ac": 3.26, "Li–Li": 3.67}, "lowest_mixture_of_other_formulas": [{"formula": "Ac2Si2O7", "space_group": "P2_1/c", "share_of_atoms": 0.393, "formation_energy_eV_per_atom": -3.51, "structure_is_by_analogy": true}, {"formula": "Li4SiO4", "space_group": "P-1", "share_of_atoms": 0.321, "formation_energy_eV_per_atom": -2.551, "structure_is_from": "the Materials Project"}, {"formula": "Ac2SiO5", "space_group": "P2_1/c", "share_of_atoms": 0.286, "formation_energy_eV_per_atom": -3.591, "structure_is_by_analogy": true}], "energy_above_that_mixture_meV_per_atom": 9}, "structure": {"cell": {"a": 10.488, "b": 7.342, "c": 4.764}, "sites": [["Li", "4a", 0, 0, 0], ["Ac", "4c", 0.2039, 0.25, 0.3447], ["Si", "4c", 0.4292, 0.25, 0.8345], ["O", "4c", 0.0725, 0.25, 0.8006], ["O", "4c", 0.4409, 0.25, 0.1734], ["O", "8d", 0.15, 0.573, 0.2183]], "relaxed_in": "r²SCAN", "before_relaxation": {"source": "a guess, made by putting other elements into another crystal's structure, and relaxing or resizing it with learned potentials", "space_group": "Pnma", "cell": {"a": 10.626, "b": 7.065, "c": 4.915}, "sites": [["Li", "4a", 0, 0, 0], ["Ac", "4c", 0.2087, 0.25, 0.3717], ["Si", "4c", 0.4301, 0.25, 0.8451], ["O", "4c", 0.0698, 0.25, 0.7922], ["O", "4c", 0.4373, 0.25, 0.1728], ["O", "8d", 0.1469, 0.5685, 0.2234]]}}, "notes_on_the_results": {"notes": ["Through its 6 O, Li shares faces with 2 Ac, edges with 2 Li, 2 Ac and 2 Si, and corners with 2 Ac and 2 Si. Through its 8 O, Ac shares faces with 2 Li, edges with 2 Li and 2 Si, and corners with 2 Li, 8 Ac and 4 Si. Through its 4 O, Si shares edges with 2 Li and 2 Ac, and corners with 2 Li and 4 Ac.", "The crystal lies 27 meV per atom above another structure of this formula, one from our own calculations in space group Cc. That structure has a formation energy of −3.243 eV per atom and 13.2 Å³ per atom, and is listed with 14 atoms in its primitive cell. On its own mesh of k-points, that structure's gap is 5.5 eV in r²SCAN.", "No moments survive from a start with parallel spins.", "The band gap is indirect, from a point near k = (0, 0, 0.32) to Γ. The least direct gap lies at Γ. Here k is in the reciprocal axes of the conventional cell."]}, "run_times": {"relaxation_and_ground_state": ["The learned potential PET-MAD, first guess at the structure, which DFT may not use (28 atoms): 10 s on 4 vCPUs (AMD EPYC).", "r²SCAN single point, 2 runs (28 atoms): 34 s (16 k-points) and 89 s (36 k-points, spin-polarised) on 4 vCPUs (Intel Xeon).", "r²SCAN single point (28 atoms, 108 k-points): 13 s on 16 vCPUs (Intel Xeon).", "r²SCAN relaxation (28 atoms, 36 k-points, 8 steps): 62 s on 16 vCPUs (Intel Xeon).", "r²SCAN single point with band energies (28 atoms, 45 k-points, bands at 55 k-points): 21 s on 16 vCPUs (Intel Xeon).", "r²SCAN single point with band energies (28 atoms, 45 k-points, bands at 11 k-points): 58 s on 4 vCPUs (Intel Xeon).", "r²SCAN+SOC single point with band energies (28 atoms, 16 k-points, bands at 13 k-points): 2.6 min on 16 vCPUs (Intel Xeon).", "Together these used 80 vCPU-minutes."]}}